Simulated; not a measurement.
{"formula": "ScPd9Ga2", "space_group": "P4/mmm", "property": "Bader charges", "method": {"name": "r²SCAN, with Bader's analysis of the density", "program": "our DFT code", "known_error": "In our tests on over 100 crystals, our DFT code's and VASP's mean charges of an element differed by 0.01 e in the median, and by about 0.3 e at most, in perchlorates, where our DFT code's match a calculation with all the electrons."}, "notes": ["Sites are numbered by element in the order of the structure's list, and are given only where an element's atoms differ by 0.05 e or more.", "A Bader charge is not an oxidation state: in a salt it's usually smaller, and in an alloy it also counts how the atoms share the space.", "Our own script averages the atoms' charges, and gives any maximum of the density on a bond between two like atoms of a non-metal or metalloid to those atoms.", "Electrons between the atoms, as in an electride, count as an atom's unless the density has a maximum there."], "structure": {"cell": {"a": 3.937, "c": 11.619}, "sites": [["Sc", "1a", 0, 0, 0], ["Pd", "1c", 0.5, 0.5, 0], ["Pd", "2e", 0, 0.5, 0.5], ["Pd", "2h", 0.5, 0.5, 0.3355], ["Pd", "4i", 0, 0.5, 0.1731], ["Ga", "2g", 0, 0, 0.339]], "relaxed_in": "r²SCAN", "starting_structure": "a calculated one from the Alexandria database"}, "values": {"mean_charges_e": {"Sc": 1.66, "Pd": -0.34, "Ga": 0.68}, "charges_of_unlike_sites_e": {"Pd1": -0.53, "Pd2": -0.25, "Pd3": -0.22, "Pd4": -0.39}, "mean_basin_volumes_Å3": {"Sc": 9.8, "Pd": 16.2, "Ga": 12.0}}, "ground_state": {"method": "r²SCAN", "program": "our DFT code", "energy_above_hull_meV_per_atom": 33, "magnetic_order": "none"}, "run_times": {"this_property": ["Our DFT code, r²SCAN single point with Bader charges (12 atoms, 486 k-points): 43 s on 4 vCPUs (AMD EPYC)."]}}